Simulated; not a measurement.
{"step": "Ti(N(CH3)2)3(Cp)* → Ti(N(CH3)2)2(Cp)* + N(CH3)2*", "covered_by": "I*, 8 in the cell, or 4.4 a nm²", "abbreviations": {"Cp": "cyclopentadienyl, C5H5"}, "face": "C54-TiSi₂(111)", "about": "Part of a network of reactions for the thermal atomic layer deposition of TiSi2 on itself. The slab was cut from the crystal at rev-vdW-DF2's lattice (a = 4.805, b = 8.267, c = 8.541 Å), and is 6.9 Å thick, with its lowest 42% of atoms held and Si outermost. In rev-vdW-DF2 it had the lowest surface energy of 26 endings of 9 low-index faces that aren't polar, each in its smallest cell, at chemical potentials midway between those of the film's equilibria with its two neighbouring solids. In rev-vdW-DF2's tests of this slab with Cl, CO and an adatom, a finer k-mesh than the energies' moved an energy of adsorption by up to 0.01 eV (1.1%), a wider cell (where the site was the same) by 0.006 eV (0.5%), and more held layers by 0.04 eV (3.5%), where the percentages are of those energies' mean size. The film is taken to be this form of the crystal, though it may grow in another, or be amorphous.", "method": "Plane-wave PAW DFT in our DFT code. rev-vdW-DF2 made the structures and vibrations, from starts that learned potentials proposed, and r²SCAN+rVV10, optB88-vdW and RPBE are single points on those structures. optB88-vdW is close kin to rev-vdW-DF2, so their agreement shows little. RPBE has no dispersion, so it binds large fragments too weakly, to the slab and to each other. A star marks what is adsorbed. Energies are electronic, with no zero-point energy unless they say so. PET-MAD ran with D3 dispersion. The slab is Ti32Si64, with its lowest 40 atoms held, in a cell of 1.82 nm² by 27.5 Å, with a dipole correction. Its k-mesh is 2×2 shifted for structures and 2×2 shifted for energies, which are extrapolated from a Gaussian smearing of 0.2 eV. Each energy had a search for lower electronic states. rev-vdW-DF2's also tested for a magnet, and the other methods have spin only where it found one. In a bond or a structure the slab's atoms are marked (s) and the layer's (l), and z is from the slab's highest atom under the layer alone. Atoms count as bonded within 1.22 times the sum of their covalent radii plus 0.1 Å, and hollows of different stacking aren't told apart. Wavenumbers are with the slab held still, so by the reduced mass the stretch of a bond to one of its atoms is too low, by up to about half where that atom is much the lighter. The layer is held still too, so the stretch of a heavy atom's bond to one of its light atoms can be several times too low. The layer's copies are spectators, and whatever the equation names is added to them. Every structure has that same count, which stay whole on the slab but are arranged anew, and its energy is taken against the layer alone, as its own search arranged it, which needn't be the lowest way. What is added can squeeze the spectators into the rest of a small cell, which can cost more than on a wide face at this coverage. Only a metal atom that is added, bare or in a complex, may bond to spectators, and not if one of its ligands is their like. Any other bond to one counts as another species, and so as another step. Whether such a layer would form, or last at a process's temperature, isn't tested here. Each reactant and product is at its lowest found, in a cell of its own with the whole layer. But Ti(N(CH3)2)3(Cp)* was sought by landing the free molecule, so a lower form may lie behind a barrier. A path may pass through such a form, and the values still count from the given one.", "the_layer_alone_in_rev-vdW-DF2": {"copies_by_their_bonds": {"I to 1 Si and 1 Ti": 8}}, "search": "The learned potential PET-MAD began 18 scans and 40 guesses with the bonds half made, tried tops in 96 further arrangements of the spectators, and refined the lowest. DFT tried 2 of its lowest paths, and a lower one may exist. Moves between sites, of the spectators too, are taken to be faster than the step.", "known_errors": ["Against 15 barriers of small molecules on Ru, Rh, Ir and NiAl, derived from measurements (three are those of functionals that match molecular beams, one of them RPBE), the mean absolute error was 0.41 eV (46% of the mean size) in rev-vdW-DF2, 0.50 (55%) in r²SCAN+rVV10, 0.35 (39%) in optB88-vdW and 0.16 (18%) in RPBE. On average rev-vdW-DF2 put the 7 from the gas 0.56 eV (77%) too low, the 5 splittings on the surface 0.29 eV (31%) too low and the 3 recombinations 0.28 eV (22%) too high. In rev-vdW-DF2, 29 differences between them of over 0.2 eV (0.87 on average) were 58% off, and 86% had the right sign. So rev-vdW-DF2 missed our pass mark (0.2 eV and 25%, with differences under 50% off and 85% right in sign). RPBE met it. Trends between faces are barely tested. No measured case had a halogen, a precursor or a large ligand, or was on Mo or a silicide.", "In all 26 whole reactions that were checked against tabulated enthalpies (of metal halides, carbonyls and RuO₄), all four methods put the way from the gaseous precursor to the film too far uphill, by a mean 1.6 to 1.9 eV a molecule (47% to 57% of the mean size). Their spread doesn't show this error, and how it's shared among the steps is unknown.", "That check is of clean faces. Among spectators only two values were checked, water's binding among O on Ru and CO's barrier to burning among O on Rh (with 0.44 of a layer, against the measured 0.5), and the mean absolute error was 0.18 eV (20% of the mean size) in rev-vdW-DF2, 0.33 (37%) in r²SCAN+rVV10, 0.18 (21%) in optB88-vdW and 0.27 (30%) in RPBE. These are too few for a pass.", "A lower arrangement may exist. A fragment that is no step's reactant has seldom had such a start.", "Of 161 random states and tops on covered faces, a search twice as long from another seed found one lower by over 0.1 eV for 29 (18%), by 1.12 eV at most, and only a higher one for 25. It found one for 1 of the 2 that had none.", "In 14 random cases with no spin in the narrower cells, VASP's r²SCAN+rVV10 gave the saddles' heights over their two ends within 0.008 eV of this program's on average (1.0% of their mean size), and 0.04 eV at worst."], "outcome": "The top is a saddle that was converged on DFT's forces, with a negative curvature along its mode. DFT relaxations from its two sides gave the structures before and after it. Those could stop at 0.05 eV/Å, so either may be a shelf and no true minimum.", "top_above_the_reactants_eV": {"covered": {"rev-vdW-DF2": 0.94, "r²SCAN+rVV10": 1.04, "optB88-vdW": 0.86}, "clean": {"rev-vdW-DF2": 0.73, "r²SCAN+rVV10": 0.8, "optB88-vdW": 0.76, "RPBE": 0.64}}, "top_above_the_free_molecule_eV": {"covered": {"rev-vdW-DF2": 0.36, "r²SCAN+rVV10": 0.45, "optB88-vdW": 0.04, "RPBE": 2.64, "range": "2.60 eV, 298% of their mean size (0.41 eV without RPBE)", "signs": "agree"}, "clean": {"rev-vdW-DF2": -0.51, "r²SCAN+rVV10": -0.55, "optB88-vdW": -0.62, "RPBE": 1.12}}, "rise_of_the_top_from_the_clean_face_eV": {"rev-vdW-DF2": 0.87, "r²SCAN+rVV10": 1.0, "optB88-vdW": 0.67, "RPBE": 1.52, "range": "0.85 eV, 84% of their mean size (0.33 eV without RPBE)", "signs": "agree"}, "rates": {"about": "By transition-state theory, at kT/h over the highest in free energy of the top and the two sides, with no tunnelling, diffusion or count of equivalent paths. Where two fragments meet, a constant is per site, and is to be multiplied by both coverages. The adsorbate's atoms vibrate harmonically on a rigid slab, with imaginary modes and those under 50 cm⁻¹ raised to that, which understates the entropy of what is loosely bound. They leave out the layer's own vibrations and the entropy of its arrangements. The products apart have no energy here, so no rise to them is counted.", "°C": [200, 300, 400], "forward": {"rev-vdW-DF2_zero_point_change_to_the_top_eV": 0.04, "rev-vdW-DF2_prefactor_over_the_top_at_300_°C_per_s": "3.1e+11", "log10_rate_constant_per_s": {"rev-vdW-DF2": [1.1, 2.9, 4.2], "r²SCAN+rVV10": [0.0, 2.0, 3.4], "optB88-vdW": [2.0, 3.6, 4.8], "RPBE": [-9.4, -5.7, -3.2], "range": [11.4, 9.3, 8.0], "range_without_RPBE": [2.0, 1.6, 1.4]}}, "from_the_gas": {"about": "Of an ideal gas that is trapped at every collision, and then either leaves or takes this step, on 15 sites a nm². It assumes a free way to where the path begins, which may be a ready hole in the layer, so the real chance may be orders of magnitude lower.", "collisions_per_site_and_s_at_10_Pa": [5200.0, 4700.0, 4300.0], "log10_chance_per_collision_if_the_way_in_is_free": {"rev-vdW-DF2": [-11.5, -10.6, -9.9], "r²SCAN+rVV10": [-12.4, -11.3, -10.5], "optB88-vdW": [-8.1, -7.8, -7.5], "RPBE": [-35.7, -30.6, -26.9], "range": [27.6, 22.8, 19.4], "range_without_RPBE": [4.3, 3.5, 3.0]}}}, "in_rev-vdW-DF2": {"apart": {"Ti(N(CH3)2)3(Cp)*": "it lies clear of the slab"}, "along_the_path": {"before": {"eV_against_the_top_on_the_structures_mesh": -0.88, "parting_Ti1–N6_Å": 2.26, "bonded": "N to 1 Si"}, "top": {"eV_against_the_top_on_the_structures_mesh": 0.0, "parting_Ti1–N6_Å": 3.74, "bonded": "N to 1 Si"}, "after": {"eV_against_the_top_on_the_structures_mesh": -0.33, "parting_Ti1–N6_Å": 4.65, "bonded": "N to 1 Si and 1 Ti"}}, "at_the_top": {"bonds_to_the_slab_Å": {"N6–Si(s)": [1.75]}, "own_bonds_Å": {"C2–N6": 1.46, "N6–C7": 1.47, "C11–N15": 1.46, "N15–C16": 1.46, "Ti1–N24": 1.86, "C20–N24": 1.44, "Ti1–C25": 2.5, "N24–C25": 1.46, "Ti1–C29": 2.34, "Ti1–C31": 2.33, "C29–C31": 1.43, "Ti1–C33": 2.37, "C31–C33": 1.42, "Ti1–C35": 2.35, "C33–C35": 1.42, "Ti1–C37": 2.35, "C29–C37": 1.42, "C35–C37": 1.43}, "bader_charge_e": -0.17, "bader_charges_e": {"Ti1": 1.77, "C2": 0.31, "N6": -1.45, "C7": 0.3, "C11": 0.32, "N15": -1.1, "C16": 0.33, "C20": 0.36, "N24": -1.09, "C25": 0.28, "C29": -0.14, "C31": -0.15, "C33": -0.12, "C35": -0.17, "C37": -0.15}, "work_function_eV": {"the_layer_alone": 4.77, "with_it": 3.98}, "moment_of_the_cell_μB": 0.28, "wavenumbers_cm-1": "137i 37 42 52 57 61 68 84 92 101 116 118 134 141 146 155 201 206 212 217 228 242 269 277 280 283 293 305 314 333 367 370 414 520 559 587 598 599 792 797 803 829 833 886 887 897 923 943 1007 1011 1024 1031 1043 1044 1052 1057 1058 1065 1094 1107 1112 1121 1123 1132 1161 1225 1232 1242 1248 1344 1352 1360 1376 1386 1394 1400 1406 1411 1415 1417 1420 1424 1426 1427 1434 1436 1438 1443 1453 1458 1472 2755 2878 2882 2883 2894 2909 2915 2921 2923 2926 2939 2966 2981 3002 3006 3022 3031 3039 3114 3124 3131 3136 3150", "to_the_nearest_spectators_Å": ["H8–I(l) 3.02", "H34–I(l) 3.03", "H5–I(l) 3.10"], "structure_Å": "Ti1 0.00 0.00 4.40; C2 1.85 2.76 2.35; H3 2.68 3.47 2.21; H4 1.73 2.60 3.44; H5 0.93 3.21 1.95; N6 2.12 1.48 1.70; C7 3.24 0.75 2.30; H8 4.19 1.30 2.22; H9 3.04 0.59 3.38; H10 3.36 -0.24 1.82; C11 2.52 -0.83 5.75; H12 2.61 -0.92 6.85; H13 2.15 -1.79 5.36; H14 3.53 -0.66 5.35; N15 1.62 0.27 5.41; C16 2.11 1.51 6.00; H17 1.46 2.36 5.78; H18 2.20 1.41 7.10; H19 3.12 1.75 5.61; C20 -1.21 -2.93 4.28; H21 -2.01 -2.65 4.98; H22 -1.65 -3.22 3.32; H23 -0.68 -3.81 4.69; N24 -0.30 -1.82 4.12; C25 0.75 -2.02 3.13; H26 0.32 -2.33 2.16; H27 1.29 -1.06 2.92; H28 1.53 -2.74 3.43; C29 -1.22 1.37 5.85; H30 -0.81 1.61 6.83; C31 -2.01 0.23 5.55; H32 -2.33 -0.54 6.25; C33 -2.34 0.27 4.16; H34 -2.92 -0.46 3.61; C35 -1.70 1.41 3.61; H36 -1.74 1.72 2.56; C37 -1.03 2.10 4.66; H38 -0.46 3.02 4.54; Si(s) 1.49 1.10 0.12; I(l) 5.66 3.88 2.78; I(l) -4.40 -2.42 1.82; I(l) -1.64 4.93 2.02"}}, "notes": ["Ti(N(CH3)2)3(Cp)* is bound differently on the clean face (N to 1 Si), so the two faces' values are of unlike states.", "In RPBE the reactant lies above the free molecule at this structure, so barriers and rates from that state mean little there."], "run_times": ["a search for a fragment's layers with the learned potential PET-MAD (116 atoms): 2,469 s on 16 vCPUs (AMD EPYC).", "anneals by molecular dynamics, and relaxations with a learned potential, and not DFT (104 atoms): 116 s on one shared H100.", "relaxations with a learned potential, and not DFT (104 atoms): 1 s on one shared H100.", "rev-vdW-DF2 relaxation of a slab in our DFT code, 5 runs (104 atoms): 99 to 168 s each on 16 vCPUs (AMD EPYC, Intel Xeon).", "rev-vdW-DF2 single point on a slab in our DFT code, with a search for lower electronic states, 4 runs (104 to 142 atoms): 33 to 429 s each on 16 vCPUs (AMD EPYC, Intel Xeon).", "a search for a fragment's poses with the learned potential PET-MAD (134 atoms): 1,696 s on 16 vCPUs (AMD EPYC).", "a search for a step's saddles with the learned potential PET-MAD, 2 runs (134 to 142 atoms): 3,873 to 3,988 s each on 16 vCPUs (AMD EPYC).", "a search for a fragment's poses among spectators with the learned potential PET-MAD (142 atoms): 618 s on 16 vCPUs (AMD EPYC).", "rev-vdW-DF2 search for a saddle and its ends in our DFT code, with the learned potential PET-MAD choosing the steps (142 atoms): 3,548 s on 16 vCPUs (Intel Xeon).", "r²SCAN+rVV10 single point on a slab in our DFT code, with a search for lower electronic states, 2 runs (104 to 142 atoms): 178 to 417 s each on 16 vCPUs (Intel Xeon).", "optB88-vdW single point on a slab in our DFT code, with a search for lower electronic states, 2 runs (104 to 142 atoms): 67 to 185 s each on 16 vCPUs (AMD EPYC).", "RPBE single point on a slab in our DFT code, with a search for lower electronic states, 2 runs (104 to 142 atoms): 39 to 390 s each on 16 vCPUs (AMD EPYC, Intel Xeon).", "rev-vdW-DF2 force constants of an adsorbate by finite differences in our DFT code, 7 runs (142 atoms): 1,144 to 1,968 s each on 16 vCPUs (AMD EPYC)."]}